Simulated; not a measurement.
{"formula": "Ba2NpSnS6", "space_group": "P2_1/c", "property": "Mössbauer parameters", "of": {"nucleus": "237Np"}, "method": {"name": "r²SCAN+rVV10", "program": "dft", "known_error": "In our tests its isomer shifts missed 6 measured ones by 6 mm/s on average, of a range of 92."}, "notes": ["The parameters are for atoms at rest. They are calculated with harder PAW data than usual. Velocities are for the γ ray of 59.54 keV. The coupling is eQVzz, for the ground level's tabulated quadrupole moment Q of +3886 mb (Stone, IAEA, INDC(NDS)-0833, 2021).", "The isomer shift is against NpAl₂, from the density at the nucleus by a straight line that is fitted to the measured shifts of 6 sites. So few sites, of which only one is in a metal, make the known error itself unsure. The one of Np(VI) was missed by 16 mm/s when it was left out of the fit. We haven't compared this nucleus's calculated couplings with measured ones.", "Spin–orbit coupling is left out, which can move the gradients at and beside Np and Sn. In our tests it moved some heavy elements' by next to nothing, and Bi's in Bi₂Se₃ by over half.", "The gradients are those of the magnetic state, whose order, uneven filling of the orbitals or slight distortion can give a site a gradient or an asymmetry that the structure's symmetry forbids.", "The remaining notes are on the crystal's structure and ground state.", "A partly filled 5f shell has several states in r²SCAN, and a calculation can end in one that is up to 0.1 eV per atom above the lowest, with another gap and another ranking of the magnetic orders.", "The ground state's moments on neptunium are the spins alone, without the orbital moments that spin–orbit coupling brings. The real moments on neptunium, and their order, may be quite different, or they may vanish.", "r²SCAN puts the filled 5f levels of neptunium too high and the empty ones too low, so the real gap may be much wider than r²SCAN's.", "r²SCAN+rVV10 can choose the wrong magnetic order, or give one to a crystal that really has none."], "structure": {"cell": {"a": 7.101, "b": 7.247, "c": 12.361, "beta": 124.75}, "sites": [["Ba", "4e", 0.2664, 0.0584, 0.7517], ["Np", "2a", 0, 0, 0], ["Sn", "2d", 0.5, 0, 0.5], ["S", "4e", 0.179, 0.0074, 0.2552], ["S", "4e", 0.2485, 0.6992, 0.0394], ["S", "4e", 0.3402, 0.2093, 0.0386]], "relaxed_in": "r²SCAN+rVV10", "starting_structure": "a calculated one from the Alexandria database"}, "values": {"sites": {"Np": {"isomer_shift_mm_per_s": -5, "quadrupole_coupling_mm_per_s": null}}}, "ground_state": {"method": "r²SCAN+rVV10", "program": "dft", "energy_above_hull_meV_per_atom": 37, "magnetic_order": "ferromagnetic"}, "notes_on_the_results": {"notes": ["At Np the calculation gives a quadrupole coupling eQVzz of +4.98 mm/s, from Vzz = +2.54 at 61° to its shortest bond (to S) and η = 0.21, with Vzz in 10²¹ V/m².", "No quadrupole coupling is given as a value, since the f shell may be partly filled, and this calculation can't be relied on for which of its orbitals are filled.", "No hyperfine field is given, since at Np it usually comes mostly from the 5f electrons' orbital moment, which needs spin–orbit coupling."]}, "run_times": {"this_property": ["r²SCAN+rVV10 single point with electric field gradients (20 atoms, 96 k-points, spin-polarised, 800 eV cutoff): 23 min on 32 vCPUs (Intel Xeon)."]}}